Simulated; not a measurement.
{"film": "IrAl", "face": "IrAl(110)", "precursor": "Ir(EtCp)(cod)", "co_reactants": ["AlCl3", "H2"], "abbreviations": {"EtCpH": "1-ethylcyclopentadiene, C7H10", "EtCp": "ethylcyclopentadienyl, C7H9", "cod": "1,5-cyclooctadiene, C8H12"}, "about": "A calculated cycle of thermal atomic layer deposition (ALD), in growth on one face of the film itself, so it says nothing of nucleation on another material. Its values are calculated, and use a measurement only where they say so. The precursor and the process may never have been tried, and volatility wasn't calculated. * marks an adsorbed species, (g) a gas and (s) a solid. Formulas show which atoms are joined, and no multiple bonds.", "caveat": "In rev-vdW-DF2's tests of this slab with Cl, CO and an adatom, a finer k-mesh than the energies' moved an energy of adsorption by up to 0.04 eV (2.2%), a wider cell (where the site was the same) by 0.02 eV (1.0%), and more held layers by 0.08 eV (4.1%), where the percentages are of those energies' mean size.", "series": ["Thermal ALD on IrAl(110) with AlCl3 and then H2, in which the metal's precursor changes", "Thermal ALD on IrAl(110) from Ir(EtCp)(cod), in which the co-reactant changes", "Thermal ALD from Ir(EtCp)(cod) and AlCl3 and then H2, in which the film or its face changes"], "conditions": "Ir(EtCp)(cod) at 10 Pa for 2 s, then AlCl3 at 100 Pa for 10 s, then H2 at 100 Pa for 10 s, each followed by 5 s in vacuum. Single AlCl3 units are in equilibrium with larger molecules, which are taken to land as such units with no barrier.", "method": {"slab": "The slab was cut from the crystal at rev-vdW-DF2's lattice (a = 3.006 Å), and is 6.5 Å thick, with its lowest 50% of atoms held and Al and Ir outermost. In rev-vdW-DF2 it had the lowest surface energy, by only 1 to 3%, of 8 endings of 5 low-index faces that aren't polar, each in its smallest cell, at chemical potentials midway between those of the film's equilibria with its two neighbouring solids.", "dft": "Plane-wave PAW DFT in our DFT code. Each adsorbed fragment and each step was calculated alone on a slab about 11 to 14 Å wide. Learned potentials proposed poses and paths, and rev-vdW-DF2 gave the structures and the adsorbates' harmonic vibrations. r²SCAN+rVV10, optB88-vdW and RPBE are single points on those. optB88-vdW is close kin to rev-vdW-DF2, so their agreement shows little. RPBE has no dispersion, and can leave a molecule unbound on those structures, which acts as a false barrier to its landing, so its kinetics means little for bulky precursors.", "network": "The steps were listed by rule: the loss of each ligand, the scissions of small fragments, chosen transfers of H and of ligands, and the ways to volatile products. A step outside that list may be faster. A metal complex or silane that any of our cycles doses is taken only in the pose in which it lands, even where a step makes it on the face. Some have a form that is lower by 0.2 to about 2 eV, so such a step can be far too slow. A larger ligand breaks down only by the one or two routes that a rough search with the learned potential PET-MAD found easiest, and takes H in one order. That choice matters: for one Ru precursor, adding other cycles' carbon fragments cut the growth 7 to 600 times, and the precursor's own deposition thousands of times. The co-reactant by itself runs on all this cycle's steps, which depend on the precursor's ligands, so its own deposit, and whether growth counts as self-limited, can differ greatly between cycles on one face.", "rates": "Harmonic transition-state theory, on the adsorbates' own modes less a saddle's lowest, with those under 50 cm⁻¹ raised to that, and ideal gases with their full entropy. There's no tunnelling, and equivalent paths count once. Diffusion and a molecule's landing in its adsorbed state are assumed to have no barrier. An atom joins or leaves a solid, with no barrier, as a bare adatom. On a flat face a lone one usually lies well above the solid, so the last ligand may leave more easily at a real step or island. A metal atom can also do so with one of the face's O, as at a kink, and in a further run with one halogen. Either can give etching, which may or may not be real. Where DFT's layers of a compound film's own elements, or of Al or Zn, gather into islands, atoms also pass straight between those and the solids, which can speed etching as well as growth, though a step's values are a lone adatom's. Other atoms first have to leave theirs.", "simulation": "Our own mean-field rate equations, with 15 sites a nm² and nothing fitted to measurements, ran from the clean face for up to 100 cycles. Residues can go on building up for thousands, so even a growth that isn't marked as still changing may later fall, or stop. By-products never return, one with a metal, Si or B but no C or H leaves no faster than its vapour pressure in that functional allows (where it isn't also a reactant, and the calculated solids and 100 Pa of O2 can make it up; RPBE's is often many powers of ten above the others', and can give false etching), and the face keeps its structure. In a cycle, residues stay on top and block the face, and a solid that their chemical potentials favour is only noted. The precursor was also run by itself, on the steps that all its cycles on this face share, and once more with its metal's carbides, nitrides, oxides and phosphides free to grow and one atomic layer of the film within reach. Any carbon of its own can also become graphite, with no barrier, in a third such run, and in no other. In those three its own O, and its N except on a nitride, are crowded as its other fragments are. No other solid has a surface of its own, so the model can miss the growth of an oxide that ends a real window. The cycles ended sooner only where they repeated exactly, or were very slow to integrate. Any others are marked as still changing if their deposit varied by over 5% plus 0.005 atoms a nm² in the last 30, unless they swing. A swing's mean can depend on the time steps. The metal and each calculated compound of the film's two elements can grow, with no barrier to nucleation or to mixing, though a bare metal atom reaches a compound only through its pure solid, and one atomic layer of the earlier film can react in each cycle, or in the whole of a reactant's run by itself. Many windows rest on that depth. Bare foreign adatoms that are under 1e-20 a site name no solid, unless the face also holds islands of them, or bare carbon chains. A gas whose solids weren't calculated is assumed to have another halide's vapour pressure: IrCl3 takes IrI3's. In rev-vdW-DF2 at 300 °C, 37 pairs of one metal's like chlorides, bromides and iodides, of which at least one was under 100 Pa, differed by a mean 0.8 powers of ten (6% of the free energy of vaporisation), and Mo's and Rh's fluorides by up to 4.", "crowding": "A fragment's binding weakens as in DFT's layers of it, or of one with the same two or more atoms other than H, and steeply beyond the densest, which a small cell can make too sharp for a large ligand. Any other, and NH3, is raised by the layer's spreading pressure times its van der Waals footprint, and if it's volatile by at most its binding. Any attraction in DFT's layers is left out, unless single atoms gather into islands. A gas with a calculated vapour pressure counts as volatile above 1e-4 Pa, a sharp switch that can itself start or stop the growth. Only this cycle's own layers lend their curves, so another cycle on this face may crowd the same fragment differently. A molecule that may lie on top of the layer takes almost no room, so one that evaporates slowly can pile up past a layer. A metal complex's saddle is raised as its reactants are, and any other by the mean of its two sides. There are no hydrogen bonds between unlike species, so NH3 and H2O are hindered too much. In 5678 of our rev-vdW-DF2 calculations of a fragment or a saddle in a layer of another, made after this rule was chosen, the mean rise was 0.52 eV, and 0.80 eV by this rule, whose mean error was 0.50 eV (77% of the rises' mean size). 40% of those layers were of O, CO, Cl or F, and 75% on pure metals. A full layer can jam, since a step's products need their whole size in it, which can give a false lack of growth. Growth can be very sensitive to those sizes: making one residue 7% smaller cut one cycle's a hundredfold, and giving fragments that differ only in H their own sizes, in place of one, moved some onsets by over 200 K, in several functionals alike. The model also assumes that H crowds only H, that bare metal atoms crowd only each other, that a co-reactant's own O, N, halogen, Si, B, Al or Zn species crowd only each other (but for O beside a halide or oxide precursor), and that all the rest crowd each other. In DFT's layers those groups do crowd each other. The assumption stands in for a real layer's defects and for reactions on top of it, so the groups' amounts can add up to more than a real face holds. One further run has a single group. Where a layer was calculated in two cells, and its lone fragment binds more strongly in the wider one than in the narrower, that gain is left out, as is any smaller repulsion."}, "checks_against_measurements": ["This model missed our pass mark against published processes (70% of each outcome right, and temperatures within 50 K, better than guessing their median and 75% in order). So did an earlier version, whose cases guided its changes. It ran at its own doses, on flat faces, and is fitted to no case, but wasn't built blind to any. Growth counted, self-limited or not, at any temperature that the paper tried, unless one foreign solid stayed favoured. The figures are rev-vdW-DF2's. Its new cases are too few for a pass. Of 6 processes that grew the metal, it grew it in 3, but all of those are just old cases with one more dose. In 6 that grew an oxide or a nitride, it grew no metal, but nothing else either. For 7 precursors, its temperatures of decomposition were a mean 219 K from the published ones (42% of the absolute temperature; +162 K with its sign), or 120 K (23%; +40 K) if their carbon can become graphite, against 85 K for guessing their median. Many of the published ones are only upper bounds, and one is disputed. On the old cases, which are no test of the changes, it grew the metal in 19 of the 24 that did (RPBE in 4, and rev-vdW-DF2 in 2 if every adsorbate crowds every other), and wrongly in 3 of the 11 that didn't. It was off by 78 K (16%; +58 K) in 18 lowest reported temperatures of growth, against 47 K for guessing, and by 267 K (50%; +255 K) in 8 of decomposition, or 126 K (24%; +37 K) with graphite, against 86 K. Temperatures outside 50 to 650 °C count as those ends, and without graphite 9 of the 15 precursors didn't decompose below 650 °C. Most of the processes that grew the metal burn the ligands of Ru, Rh or Ir, and none confirms the model's growth from a chloride, or of a silicide or an aluminide.", "Against the tabulated enthalpies of 26 whole reactions of 12 precursors (halides, carbonyls and RuO₄), for each molecule of precursor, the mean absolute error was 1.57 eV (47% of the mean size) in rev-vdW-DF2, 1.59 (47%) in r²SCAN+rVV10, 1.94 (57%) in optB88-vdW and 1.76 (52%) in RPBE. Every one was too far uphill in every method, so the methods' spread doesn't show this error. VASP repeated three of them in all but RPBE, and was a further 0.05 to 0.36 eV uphill (2% to 13% of the error). In rev-vdW-DF2, 93 differences between them of over 0.3 eV (5.1 on average) were 15% off, and 95% had the right sign. So rev-vdW-DF2 missed our pass mark (0.5 eV and 15%). For 3 that burn two precursors' ligands, the mean absolute error was 5.53 eV (8.9% of the mean size) in rev-vdW-DF2, 4.46 (7.1%) in r²SCAN+rVV10, 5.67 (9.1%) in optB88-vdW and 4.88 (7.8%) in RPBE. So rev-vdW-DF2 missed our pass mark (the same).", "Against 15 barriers of small molecules on Ru, Rh, Ir and NiAl, derived from measurements (three are those of functionals that match molecular beams, one of them RPBE), the mean absolute error was 0.41 eV (46% of the mean size) in rev-vdW-DF2, 0.50 (55%) in r²SCAN+rVV10, 0.35 (39%) in optB88-vdW and 0.16 (18%) in RPBE. On average rev-vdW-DF2 put the 7 from the gas 0.56 eV (77%) too low, the 5 splittings on the surface 0.29 eV (31%) too low and the 3 recombinations 0.28 eV (22%) too high. In rev-vdW-DF2, 29 differences between them of over 0.2 eV (0.87 on average) were 58% off, and 86% had the right sign. So rev-vdW-DF2 missed our pass mark (0.2 eV and 25%, with differences under 50% off and 85% right in sign). RPBE met it. Trends between faces are barely tested. No measured case had a halogen, a precursor or a large ligand, or was on Mo or a silicide.", "Against 9 binding energies of H, O and small molecules on Ru, Rh and Ir, derived from measurements, the mean absolute error was 0.33 eV (29% of the mean size) in rev-vdW-DF2, 0.49 (43%) in r²SCAN+rVV10, 0.33 (29%) in optB88-vdW and 0.29 (25%) in RPBE. In rev-vdW-DF2, all of them were too strong. RPBE's error is mostly that of NH₃ and two alkanes, which it binds too weakly or not at all. In rev-vdW-DF2, 7 differences between them of over 0.2 eV (0.61 on average) were 25% off, and 100% had the right sign. So rev-vdW-DF2 missed our pass mark (0.2 eV and 25%, with differences under 50% off and 85% right in sign). Trends between faces are barely tested. No measured case had a halogen, a precursor or a large ligand, or was on Mo or a compound."], "this_network": {"fragments": 103, "steps": {"with a saddle": 120, "with no saddle on their lowest proposed path": 1, "with an estimated top": 6, "dropped, since a fragment of theirs falls apart by itself": 1}, "layers": 12}, "how_steps_are_given": "Each functional's list is the reaction energy and the barrier (electronic, in eV), and log10 of the rate constant per second at 200, 300 and 400 °C. All are for the bare face, and count from reactants that lie apart, so crowding changes them. A rate is the constant times each reactant's coverage, and a landing's is for one site at its dose's pressure. The bonds and the prefactor are rev-vdW-DF2's, and the prefactor goes with the electronic barrier at 300 °C. The lists of fastest steps rank only scissions, chosen transfers and desorption, and not additions or most other reverse steps, which may be faster.", "cycle": {"simulation": "rev-vdW-DF2's at 425 °C", "outcome": "self-limited growth", "its last cycle's balance for each Ir atom, to two figures, without traces but with side reactions, which an endless supply of gas can make huge": "Ir(EtCp)(cod)(g) + 0.95 AlCl3(g) + 6 H2(g) → IrAl(s) + 7.5 C2H4(g) + 3 HCl(g)", "route": "One closed route along that cycle's net flows, for one unit of IrAl. Others run beside it, so its net reaction needn't be the balance.", "net": {"reaction": "Ir(EtCp)(cod)(g) + AlCl3(g) + 6 H2(g) → IrAl(s) + 15/2 C2H4(g) + 3 HCl(g)", "electronic energy, and free energy at 200, 300 and 400 °C with each gas at 1 bar, in eV": {"rev-vdW-DF2": [3.42, 0.78, 0.16, -0.44], "r²SCAN+rVV10": [3.43, 0.8, 0.18, -0.42], "optB88-vdW": [3.38, 0.74, 0.12, -0.48], "RPBE": [1.56, -1.07, -1.69, -2.29]}, "agreement": "The functionals disagree on the sign at 300 °C, where they differ by up to 1.87 eV, or 348% of its mean size.", "by_other_methods": {"about": "Enthalpy at 298 K, partly from measurement. The gases and the solid's free atoms are in each method, in Gaussians, with rev-vdW-DF2's vibrations. The atoms condense by their elements' measured enthalpies of sublimation (CRC Handbook, 2000), and a compound forms from its elements in rev-vdW-DF2. It has no spin–orbit coupling, whose lowering of a heavy atom would put deposition further downhill. No rate or simulation uses it. Against the tabulated enthalpies of 12 reductions of gaseous halides and oxides by H₂, the mean absolute error was 0.46 eV (20% of the mean size) in ωB97M-V, 0.55 (23%) in ωB97M(2) and 0.35 (15%) in CCSD(T). So ωB97M-V missed our pass mark (0.5 eV and 15%). On the 26 reactions by which the slabs' methods were checked, the mean absolute error was 0.72 eV (21% of the mean size) in ωB97M-V, 0.85 (25%) in ωB97M(2) and 0.32 (9.4%) in CCSD(T). On the 3 that burn ligands, the mean absolute error was 1.68 eV (2.7% of the mean size) in ωB97M-V, 1.68 (2.7%) in ωB97M(2) and 0.32 (2.1%) in CCSD(T) (on the 1 that gave a value). No scored case had Rh or Ir.", "enthalpy_at_25_°C_eV": {"CCSD(T)": 3.9, "ωB97M-V": 3.74, "ωB97M(2)": 4.7}}}, "doses": [{"dose": "Ir(EtCp)(cod)", "sum": "Ir(EtCp)(cod)(g) + Al* + C2* → IrAl(s) + CCCHCHCC* + CCCHCCC* + CCHCHCHC* + 15/2 H2(g)", "steps": [{"step": "Ir(EtCp)(cod)(g) → Ir(EtCp)(cod)*", "rev-vdW-DF2": [-0.97, 0.0, 3.6, 3.6, 3.5], "r²SCAN+rVV10": [-1.15, 0.0, 3.6, 3.6, 3.5], "optB88-vdW": [-1.14, 0.0, 3.6, 3.6, 3.5], "RPBE": [0.47, 0.47, -6.7, -5.7, -4.9]}, {"step": "Ir(EtCp)(cod)* → Ir(cyclo[CH2CH2CHCHCH2CHCHCH])(EtCp)* + H*", "rev-vdW-DF2": [-1.5, 0.48, 8.6, 9.3, 9.9], "r²SCAN+rVV10": [-1.84, 0.39, 9.5, 10.1, 10.6], "optB88-vdW": [-1.13, 0.6, 7.4, 8.4, 9.1], "RPBE": [0.05, 0.61, 7.3, 8.3, 9.0], "bonds_at_the_saddle": "C–H 1.64 Å", "log10_prefactor": 13.6}, {"step": "Ir(cyclo[CH2CH2CHCHCH2CHCHCH])(EtCp)* → Ir(EtCp)* + cyclo[CH2CH2CHCHCH2CHCHCH]*", "rev-vdW-DF2": [-0.29, 0.83, 3.6, 5.3, 6.5], "r²SCAN+rVV10": [-0.41, 0.85, 3.4, 5.1, 6.3], "optB88-vdW": [-0.37, 0.75, 4.5, 6.0, 7.1], "RPBE": [-0.82, 0.41, 8.0, 8.9, 9.6], "bonds_at_the_saddle": "Ir–C 2.55 Å", "log10_prefactor": 12.6}, {"step": "cyclo[CH2CH2CHCHCH2CHCHCH]* → cyclo[CCH2CH2CHCHCHCH2CH]* + H*", "rev-vdW-DF2": [-0.26, 0.43, 10.0, 10.5, 10.9], "r²SCAN+rVV10": [-0.32, 0.38, 10.5, 10.9, 11.2], "optB88-vdW": [-0.14, 0.59, 8.4, 9.2, 9.7], "RPBE": [-0.17, 0.54, 8.9, 9.6, 10.1], "bonds_at_the_saddle": "C–H 1.52 Å", "log10_prefactor": 14.3}, {"step": "cyclo[CCH2CH2CHCHCHCH2CH]* → cyclo[CCCH2CH2CHCHCHCH2]* + H*", "rev-vdW-DF2": [-0.64, 0.03, 13.0, 13.1, 13.1], "r²SCAN+rVV10": [-0.65, 0.01, 13.0, 13.1, 13.1], "optB88-vdW": [-0.65, 0.05, 13.0, 13.1, 13.1], "RPBE": [-0.62, 0.04, 13.0, 13.1, 13.1], "bonds_at_the_saddle": "C–H 1.42 Å", "log10_prefactor": 13.3}, {"step": "cyclo[CCCH2CH2CHCHCHCH2]* → cyclo[CCCH2CHCHCHCHCH2]* + H*", "rev-vdW-DF2": [-0.54, 0.82, 6.0, 7.3, 8.2], "r²SCAN+rVV10": [-0.68, 0.82, 6.0, 7.3, 8.2], "optB88-vdW": [-0.45, 0.78, 6.4, 7.6, 8.5], "RPBE": [-0.44, 0.81, 6.1, 7.4, 8.3], "bonds_at_the_saddle": "C–H 1.52 Å", "log10_prefactor": 14.5}, {"step": "Ir(EtCp)* → Ir(cyclo[C(CHCH3)CHCHCHCH])* + H*", "rev-vdW-DF2": [-0.14, 0.61, 7.7, 8.5, 9.1], "r²SCAN+rVV10": [-0.3, 0.63, 7.5, 8.3, 9.0], "optB88-vdW": [0.12, 0.65, 7.3, 8.2, 8.8], "RPBE": [0.34, 0.8, 5.6, 6.8, 7.7], "bonds_at_the_saddle": "C–H 1.67 Å", "log10_prefactor": 13.9}, {"step": "cyclo[CCCH2CHCHCHCHCH2]* → cyclo[CCCH2CHCHCHCHCH]* + H*", "rev-vdW-DF2": [0.22, 1.67, -2.7, 0.1, 2.2], "r²SCAN+rVV10": [0.28, 1.73, -3.4, -0.4, 1.7], "optB88-vdW": [0.18, 1.68, -2.9, 0.0, 2.1], "RPBE": [0.2, 1.72, -3.2, -0.3, 1.8], "bonds_at_the_saddle": "C–H 1.53 Å", "log10_prefactor": 14.8}, {"step": "Ir(cyclo[C(CHCH3)CHCHCHCH])* → Ir* + cyclo[C(CHCH3)CHCHCHCH]*", "rev-vdW-DF2": [0.77, 1.45, -1.6, 1.0, 2.9], "r²SCAN+rVV10": [0.91, 1.61, -3.3, -0.4, 1.7], "optB88-vdW": [0.64, 1.29, 0.1, 2.4, 4.1], "RPBE": [0.82, 1.75, -4.7, -1.5, 0.7], "bonds_at_the_saddle": "Ir–C 3.49 Å", "log10_prefactor": 13.8}, {"step": "cyclo[CCCH2CHCHCHCHCH]* → cyclo[CCCH2CHCHCCHCH]* + H*", "rev-vdW-DF2": [0.26, 1.39, 0.4, 2.7, 4.3], "r²SCAN+rVV10": [0.18, 1.37, 0.6, 2.8, 4.4], "optB88-vdW": [0.34, 1.51, -0.9, 1.6, 3.4], "RPBE": [0.29, 1.46, -0.4, 2.0, 3.8], "bonds_at_the_saddle": "C–H 1.70 Å", "log10_prefactor": 14.9}, {"step": "cyclo[CCCH2CHCHCCHCH]* → cyclo[CCCH2CHCCCHCH]* + H*", "rev-vdW-DF2": [-0.27, 1.09, 3.1, 5.0, 6.3], "r²SCAN+rVV10": [-0.42, 1.11, 2.8, 4.7, 6.1], "optB88-vdW": [-0.2, 1.12, 2.8, 4.7, 6.1], "RPBE": [-0.13, 1.12, 2.8, 4.7, 6.0], "bonds_at_the_saddle": "C–H 1.59 Å", "log10_prefactor": 14.5}, {"step": "cyclo[CCCH2CHCCCHCH]* → cyclo[CCCHCHCCCHCH]* + H*", "rev-vdW-DF2": [-0.07, 1.14, 2.5, 4.4, 5.7], "r²SCAN+rVV10": [-0.15, 1.09, 3.1, 4.9, 6.1], "optB88-vdW": [0.02, 1.25, 1.3, 3.4, 4.9], "RPBE": [-0.04, 1.18, 2.0, 4.0, 5.4], "bonds_at_the_saddle": "C–H 1.50 Å", "log10_prefactor": 14.4}, {"step": "cyclo[C(CHCH3)CHCHCHCH]* → cyclo[C(CHCH2)CHCHCHCH]* + H*", "rev-vdW-DF2": [-0.41, 0.58, 7.1, 7.9, 8.6], "r²SCAN+rVV10": [-0.53, 0.47, 8.2, 8.9, 9.4], "optB88-vdW": [-0.31, 0.71, 5.7, 6.8, 7.6], "RPBE": [-0.15, 0.81, 4.6, 5.9, 6.8], "bonds_at_the_saddle": "C–H 1.47 Å", "log10_prefactor": 13.0}, {"step": "cyclo[C(CHCH2)CHCHCHCH]* → cyclo[C(CCH2)CHCHCHCH]* + H*", "rev-vdW-DF2": [0.42, 1.03, 3.7, 5.4, 6.5], "r²SCAN+rVV10": [0.39, 1.03, 3.7, 5.4, 6.6], "optB88-vdW": [0.51, 1.15, 2.4, 4.3, 5.7], "RPBE": [0.5, 1.13, 2.6, 4.5, 5.8], "bonds_at_the_saddle": "C–H 1.63 Å", "log10_prefactor": 14.4}, {"step": "cyclo[CCCHCHCCCHCH]* → CHCHCCCHCHCC*", "rev-vdW-DF2": [0.17, 1.91, -6.1, -2.6, -0.1], "r²SCAN+rVV10": [0.12, 2.1, -8.2, -4.3, -1.6], "optB88-vdW": [0.05, 1.81, -5.1, -1.8, 0.6], "RPBE": [-0.01, 1.79, -4.9, -1.6, 0.7], "bonds_at_the_saddle": "C–C 1.98 Å", "log10_prefactor": 14.2}, {"step": "cyclo[C(CCH2)CHCHCHCH]* → cyclo[C(CCH)CHCHCHCH]* + H*", "rev-vdW-DF2": [-0.01, 0.7, 6.8, 7.9, 8.7], "r²SCAN+rVV10": [-0.05, 0.69, 6.9, 7.9, 8.7], "optB88-vdW": [-0.07, 0.73, 6.5, 7.6, 8.4], "RPBE": [-0.13, 0.79, 5.9, 7.1, 8.0], "bonds_at_the_saddle": "C–H 1.54 Å", "log10_prefactor": 14.1}, {"step": "cyclo[C(CCH)CHCHCHCH]* → cyclo[C(CCH)CCHCHCH]* + H*", "rev-vdW-DF2": [-0.1, 0.55, 8.5, 9.3, 9.9], "r²SCAN+rVV10": [-0.16, 0.51, 8.9, 9.7, 10.2], "optB88-vdW": [-0.07, 0.62, 7.8, 8.7, 9.4], "RPBE": [-0.16, 0.5, 9.1, 9.8, 10.3], "bonds_at_the_saddle": "C–H 1.53 Å", "log10_prefactor": 14.1}, {"step": "CHCHCCCHCHCC* → CCCHCHCC* + C2H2*", "rev-vdW-DF2": [0.04, 1.46, -1.7, 0.9, 2.8], "r²SCAN+rVV10": [-0.19, 1.46, -1.8, 0.9, 2.7], "optB88-vdW": [0.12, 1.53, -2.5, 0.3, 2.2], "RPBE": [0.05, 1.46, -1.7, 0.9, 2.7], "bonds_at_the_saddle": "C–C 2.12 Å", "log10_prefactor": 13.7}, {"step": "cyclo[C(CCH)CCHCHCH]* → cyclo[C(CC)CCHCHCH]* + H*", "rev-vdW-DF2": [0.35, 1.35, 0.2, 2.5, 4.2], "r²SCAN+rVV10": [0.3, 1.37, 0.1, 2.4, 4.1], "optB88-vdW": [0.39, 1.43, -0.6, 1.9, 3.6], "RPBE": [0.51, 1.53, -1.6, 1.0, 2.9], "bonds_at_the_saddle": "C–H 1.43 Å", "log10_prefactor": 14.4}, {"step": "cyclo[C(CC)CCHCHCH]* → cyclo[CCCHCHCH]* + C2*", "rev-vdW-DF2": [0.31, 1.66, -4.0, -1.0, 1.1], "r²SCAN+rVV10": [0.23, 1.75, -5.0, -1.8, 0.5], "optB88-vdW": [0.22, 1.62, -3.6, -0.7, 1.4], "RPBE": [0.25, 1.66, -4.0, -1.0, 1.1], "bonds_at_the_saddle": "C–C 1.95 Å", "log10_prefactor": 13.6}, {"step": "cyclo[CCCHCHCH]* → CCHCHCHC*", "rev-vdW-DF2": [-0.34, 0.81, 4.7, 6.2, 7.2], "r²SCAN+rVV10": [-0.4, 0.86, 4.3, 5.8, 6.9], "optB88-vdW": [-0.27, 0.81, 4.8, 6.2, 7.2], "RPBE": [-0.35, 0.87, 4.1, 5.7, 6.8], "bonds_at_the_saddle": "C–C 2.25 Å", "log10_prefactor": 13.3}, {"step": "C2H2* → CHC* + H*", "rev-vdW-DF2": [0.52, 1.67, -2.4, 0.5, 2.6], "r²SCAN+rVV10": [0.47, 1.72, -2.9, 0.1, 2.2], "optB88-vdW": [0.55, 1.74, -3.1, -0.1, 2.0], "RPBE": [0.57, 1.69, -2.6, 0.3, 2.4], "bonds_at_the_saddle": "C–H 1.43 Å", "log10_prefactor": 15.2}, {"step": "CHC* + C2* → CCHCC*", "rev-vdW-DF2": [0.16, 1.29, -0.5, 1.8, 3.5], "r²SCAN+rVV10": [0.38, 1.48, -2.5, 0.2, 2.1], "optB88-vdW": [0.18, 1.31, -0.7, 1.7, 3.4], "RPBE": [0.03, 1.27, -0.3, 2.1, 3.7], "bonds_at_the_saddle": "C–C 2.02 Å", "log10_prefactor": 13.2}, {"step": "CCHCC* + C2* → CCCHCCC*", "rev-vdW-DF2": [-0.08, 1.36, -1.4, 1.2, 2.9], "r²SCAN+rVV10": [0.07, 1.49, -2.8, 0.0, 1.9], "optB88-vdW": [-0.15, 1.33, -1.1, 1.4, 3.1], "RPBE": [-0.25, 1.35, -1.2, 1.2, 3.0], "bonds_at_the_saddle": "C–C 2.06 Å", "log10_prefactor": 13.1}, {"step": "2 H* → H2*, with no saddle by assumption", "times": "15/2", "note": "Many starts of H2* fell apart as they relaxed on the learned potential PET-MAD, so the simulation lets it split and rejoin with no saddle, beside any path that has one. DFT didn't test that.", "reaction_energy_eV": {"rev-vdW-DF2": 1.2, "r²SCAN+rVV10": 1.43, "optB88-vdW": 1.09, "RPBE": 1.04}}, {"step": "H2* → H2(g)", "times": "15/2", "rev-vdW-DF2": [0.04, 0.04, 11.7, 11.6, 11.5], "r²SCAN+rVV10": [0.04, 0.04, 11.7, 11.6, 11.5], "optB88-vdW": [0.06, 0.06, 11.5, 11.5, 11.4], "RPBE": [-0.01, 0.0, 12.2, 12.0, 11.9], "log10_prefactor": 11.9}, {"step": "Ir* → Ir(s)", "reaction_energy_eV": {"rev-vdW-DF2": -1.71, "r²SCAN+rVV10": -1.82, "optB88-vdW": -1.55, "RPBE": -1.53}}, {"step": "Ir(s) + Al* → IrAl(s)", "reaction_energy_eV": {"rev-vdW-DF2": -0.97, "r²SCAN+rVV10": -1.13, "optB88-vdW": -0.99, "RPBE": -1.17}}]}, {"dose": "AlCl3", "sum": "AlCl3(g) + CCCHCHCC* + CCHCHCHC* → AlCl* + CCCHCCC* + CCHCHCC* + 2 HCl(g)", "steps": [{"step": "CCCHCHCC* → CCCHCCC* + H*", "rev-vdW-DF2": [0.93, 2.06, -6.4, -2.8, -0.3], "r²SCAN+rVV10": [1.01, 2.16, -7.5, -3.7, -1.0], "optB88-vdW": [0.92, 2.07, -6.5, -2.9, -0.3], "RPBE": [0.93, 2.2, -7.9, -4.1, -1.3], "bonds_at_the_saddle": "C–H 1.51 Å", "log10_prefactor": 15.3}, {"step": "AlCl3(g) → AlCl3*", "rev-vdW-DF2": [-2.08, 0.0, 4.0, 4.7, 4.8], "r²SCAN+rVV10": [-2.29, 0.0, 3.1, 4.2, 4.7], "optB88-vdW": [-2.08, 0.0, 3.8, 4.7, 4.8], "RPBE": [-1.08, 0.0, 4.8, 4.8, 4.8]}, {"step": "CCHCHCHC* → CCHCHCC* + H*", "rev-vdW-DF2": [0.66, 1.93, -6.2, -2.8, -0.4], "r²SCAN+rVV10": [0.67, 1.96, -6.4, -3.0, -0.6], "optB88-vdW": [0.66, 1.97, -6.6, -3.2, -0.7], "RPBE": [0.85, 2.13, -8.3, -4.5, -1.9], "bonds_at_the_saddle": "C–H 1.36 Å", "log10_prefactor": 14.2}, {"step": "AlCl3* → AlCl2* + Cl*", "rev-vdW-DF2": [-0.02, 0.26, 10.0, 10.5, 10.8], "r²SCAN+rVV10": [-0.01, 0.16, 11.1, 11.4, 11.6], "optB88-vdW": [0.02, 0.32, 9.3, 9.9, 10.3], "RPBE": [-0.01, 0.35, 9.0, 9.6, 10.1], "bonds_at_the_saddle": "Al–Cl 3.45 Å", "log10_prefactor": 12.8}, {"step": "AlCl2* → AlCl* + Cl*", "rev-vdW-DF2": [0.11, 0.27, 9.7, 10.2, 10.5], "r²SCAN+rVV10": [0.04, 0.22, 10.2, 10.6, 10.9], "optB88-vdW": [0.19, 0.31, 9.2, 9.8, 10.2], "RPBE": [0.18, 0.34, 9.0, 9.6, 10.0], "bonds_at_the_saddle": "Al–Cl 2.67 Å", "log10_prefactor": 12.5}, {"step": "Cl* + H* → HCl*", "times": "2", "rev-vdW-DF2": [1.37, 1.43, -2.4, 0.3, 2.2], "r²SCAN+rVV10": [1.56, 1.58, -3.9, -1.0, 1.0], "optB88-vdW": [1.32, 1.4, -2.1, 0.5, 2.3], "RPBE": [1.08, 1.26, -0.5, 1.8, 3.4], "bonds_at_the_saddle": "Cl–H 1.35 Å", "log10_prefactor": 12.8}, {"step": "HCl* → HCl(g)", "times": "2", "rev-vdW-DF2": [0.27, 0.27, 11.4, 11.8, 12.1], "r²SCAN+rVV10": [0.28, 0.28, 11.3, 11.7, 12.0], "optB88-vdW": [0.3, 0.3, 11.1, 11.5, 11.8], "RPBE": [0.02, 0.02, 13.0, 13.1, 13.1], "log10_prefactor": 14.2}]}, {"dose": "H2", "sum": "AlCl* + 2 CCCHCCC* + CCHCHCC* + 27/2 H2(g) → Al* + 15/2 C2H4(g) + HCl(g) + C2*", "steps": [{"step": "CCCHCCC* → CCHCC* + C2*", "times": "2", "rev-vdW-DF2": [0.08, 1.44, -2.1, 0.5, 2.3], "r²SCAN+rVV10": [-0.07, 1.42, -1.9, 0.7, 2.5], "optB88-vdW": [0.15, 1.49, -2.6, 0.1, 2.0], "RPBE": [0.25, 1.6, -3.8, -0.9, 1.1], "bonds_at_the_saddle": "C–C 2.06 Å", "log10_prefactor": 13.2}, {"step": "CCHCHCC* → CHCHCC* + C*", "rev-vdW-DF2": [0.93, 1.87, -6.1, -2.7, -0.3], "r²SCAN+rVV10": [0.74, 1.82, -5.7, -2.4, 0.0], "optB88-vdW": [0.98, 1.85, -5.9, -2.6, -0.2], "RPBE": [1.12, 1.8, -5.4, -2.2, 0.1], "bonds_at_the_saddle": "C–C 2.19 Å", "log10_prefactor": 13.7}, {"step": "CHCHCC* → C2H2* + C2*", "rev-vdW-DF2": [-0.18, 1.35, -1.0, 1.4, 3.1], "r²SCAN+rVV10": [-0.38, 1.4, -1.5, 1.0, 2.7], "optB88-vdW": [-0.17, 1.39, -1.4, 1.0, 2.8], "RPBE": [-0.06, 1.42, -1.8, 0.8, 2.6], "bonds_at_the_saddle": "C–C 1.97 Å", "log10_prefactor": 13.3}, {"step": "CCHCC* → CHC* + C2*", "times": "2", "rev-vdW-DF2": [-0.16, 1.13, 0.9, 3.0, 4.4], "r²SCAN+rVV10": [-0.38, 1.1, 1.3, 3.3, 4.6], "optB88-vdW": [-0.18, 1.13, 1.0, 3.0, 4.5], "RPBE": [-0.03, 1.24, -0.2, 2.0, 3.6], "bonds_at_the_saddle": "C–C 2.02 Å", "log10_prefactor": 12.9}, {"step": "H2(g) → H2*", "times": "27/2", "rev-vdW-DF2": [-0.04, 0.0, 5.8, 5.7, 5.7], "r²SCAN+rVV10": [-0.04, 0.0, 5.8, 5.7, 5.7], "optB88-vdW": [-0.06, 0.0, 5.8, 5.7, 5.7], "RPBE": [0.01, 0.01, 5.8, 5.7, 5.7]}, {"step": "AlCl* → Al* + Cl*", "rev-vdW-DF2": [1.03, 1.14, 0.3, 2.4, 3.9], "r²SCAN+rVV10": [1.14, 1.27, -1.2, 1.2, 2.8], "optB88-vdW": [1.08, 1.17, 0.0, 2.1, 3.6], "RPBE": [1.39, 1.47, -3.3, -0.6, 1.3], "bonds_at_the_saddle": "Al–Cl 2.78 Å", "log10_prefactor": 12.4}, {"step": "H2* → 2 H*, with no saddle by assumption", "times": "27/2", "note": "Many starts of H2* fell apart as they relaxed on the learned potential PET-MAD, so the simulation lets it split and rejoin with no saddle, beside any path that has one. DFT didn't test that.", "reaction_energy_eV": {"rev-vdW-DF2": -1.2, "r²SCAN+rVV10": -1.43, "optB88-vdW": -1.09, "RPBE": -1.04}}, {"step": "C2H2* + H* → CH2CH*", "rev-vdW-DF2": [0.55, 1.07, 1.1, 3.1, 4.5], "r²SCAN+rVV10": [0.69, 1.19, -0.2, 2.1, 3.6], "optB88-vdW": [0.53, 1.08, 1.0, 3.0, 4.4], "RPBE": [0.45, 1.02, 1.6, 3.5, 4.9], "bonds_at_the_saddle": "C–H 1.42 Å", "log10_prefactor": 12.6}, {"step": "Cl* + H* → HCl*", "values": "as above"}, {"step": "HCl* → HCl(g)", "values": "as above"}, {"step": "2 C* → C2*", "times": "1/2", "note": "Its top isn't a converged saddle, but is held where a learned potential's was.", "rev-vdW-DF2": [-1.36, 0.92, 3.3, 5.0, 6.2], "r²SCAN+rVV10": [-1.42, 1.14, 1.0, 3.1, 4.6], "optB88-vdW": [-1.36, 0.95, 3.1, 4.8, 6.1], "RPBE": [-1.6, 0.92, 3.4, 5.0, 6.2], "log10_prefactor": 13.2}, {"step": "C2* + H* → CHC*", "times": "9/2", "rev-vdW-DF2": [0.0, 1.05, 1.8, 3.7, 5.0], "r²SCAN+rVV10": [0.06, 1.13, 1.0, 3.0, 4.5], "optB88-vdW": [0.0, 1.1, 1.3, 3.3, 4.7], "RPBE": [-0.08, 1.05, 1.8, 3.7, 5.1], "bonds_at_the_saddle": "C–H 1.48 Å", "log10_prefactor": 13.0}, {"step": "CHC* + H* → CH2C*", "times": "13/2", "rev-vdW-DF2": [0.04, 1.1, 1.3, 3.3, 4.8], "r²SCAN+rVV10": [0.23, 1.21, 0.1, 2.4, 3.9], "optB88-vdW": [-0.04, 1.11, 1.2, 3.2, 4.7], "RPBE": [-0.1, 1.03, 2.0, 3.9, 5.3], "bonds_at_the_saddle": "C–H 1.39 Å", "log10_prefactor": 13.0}, {"step": "CH2C* + H* → CH2CH*", "times": "13/2", "rev-vdW-DF2": [0.0, 0.53, 6.5, 7.5, 8.2], "r²SCAN+rVV10": [-0.02, 0.53, 6.4, 7.4, 8.1], "optB88-vdW": [0.02, 0.54, 6.4, 7.4, 8.1], "RPBE": [-0.02, 0.65, 5.2, 6.4, 7.2], "bonds_at_the_saddle": "C–H 1.51 Å", "log10_prefactor": 12.1}, {"step": "CH2CH* + H* → C2H4*", "times": "15/2", "rev-vdW-DF2": [-0.05, 0.63, 5.7, 6.9, 7.7], "r²SCAN+rVV10": [0.02, 0.66, 5.5, 6.7, 7.6], "optB88-vdW": [-0.14, 0.66, 5.4, 6.7, 7.5], "RPBE": [-0.14, 0.64, 5.7, 6.9, 7.7], "bonds_at_the_saddle": "C–H 1.52 Å", "log10_prefactor": 12.5}, {"step": "C2H4* → C2H4(g)", "times": "15/2", "rev-vdW-DF2": [1.34, 1.34, 3.1, 5.4, 7.0], "r²SCAN+rVV10": [1.57, 1.57, 0.6, 3.3, 5.2], "optB88-vdW": [1.24, 1.24, 4.1, 6.3, 7.7], "RPBE": [0.69, 0.69, 10.0, 11.1, 11.9], "log10_prefactor": 17.2}]}]}, "competing_reactions": {"fastest_steps_of_each_reactant_and_ligand": {"Ir(EtCp)(cod)*": [{"step": "Ir(EtCp)(cod)* → Ir(EtCp)(cod)(g)", "rev-vdW-DF2": [0.97, 0.97, 7.9, 9.6, 10.8], "r²SCAN+rVV10": [1.15, 1.15, 6.0, 8.0, 9.4], "optB88-vdW": [1.14, 1.14, 6.1, 8.2, 9.6], "RPBE": [-0.47, 0.0, 13.0, 13.1, 13.1], "log10_prefactor": 18.2}, {"step": "Ir(EtCp)(cod)* → Ir(cyclo[CH2CH2CHCHCH2CHCHCH])(EtCp)* + H*", "values": "as above"}, {"step": "Ir(EtCp)(cod)* → Ir(cyclo[C(CHCH3)CHCHCHCH])(cod)* + H*", "rev-vdW-DF2": [-1.44, 0.72, 5.7, 6.9, 7.8], "r²SCAN+rVV10": [-1.74, 0.6, 7.0, 8.0, 8.7], "optB88-vdW": [-1.17, 0.92, 3.5, 5.1, 6.2], "RPBE": [-0.08, 0.92, 3.6, 5.2, 6.3], "bonds_at_the_saddle": "C–H 1.51 Å", "log10_prefactor": 13.2}], "AlCl3*": [{"step": "AlCl3* → AlCl2* + Cl*", "values": "as above"}, {"step": "AlCl3* → AlCl3(g)", "rev-vdW-DF2": [2.08, 2.08, -4.7, -1.1, 1.5], "r²SCAN+rVV10": [2.29, 2.29, -7.0, -2.9, -0.1], "optB88-vdW": [2.08, 2.08, -4.7, -1.1, 1.5], "RPBE": [1.08, 1.08, 5.9, 7.7, 9.0], "log10_prefactor": 17.2}], "H2*": [{"step": "H2* → 2 H*, with no saddle by assumption", "values": "as above"}, {"step": "H2* → H2(g)", "values": "as above"}, {"step": "H2* → 2 H*", "rev-vdW-DF2": [-1.2, 0.11, 10.2, 10.4, 10.5], "r²SCAN+rVV10": [-1.43, 0.03, 11.0, 11.0, 11.1], "optB88-vdW": [-1.09, 0.13, 10.0, 10.2, 10.3], "RPBE": [-1.04, 0.21, 9.1, 9.5, 9.8], "bonds_at_the_saddle": "H–H 0.77 Å", "log10_prefactor": 11.3}], "(EtCp)*": [{"step": "(EtCp)* → cyclo[C(CHCH3)CHCHCHCH]* + H*", "rev-vdW-DF2": [-0.41, 0.23, 11.5, 11.7, 11.9], "r²SCAN+rVV10": [-0.58, 0.16, 12.3, 12.4, 12.4], "optB88-vdW": [-0.3, 0.32, 10.6, 11.0, 11.2], "RPBE": [-0.27, 0.4, 9.8, 10.3, 10.6], "bonds_at_the_saddle": "C–H 1.45 Å", "log10_prefactor": 13.8}], "cod*": [{"step": "cod* → cyclo[CH2CH2CHCHCH2CHCHCH]* + H*", "rev-vdW-DF2": [-0.01, 0.8, 6.2, 7.4, 8.2], "r²SCAN+rVV10": [-0.1, 0.83, 6.0, 7.2, 8.1], "optB88-vdW": [0.05, 0.88, 5.4, 6.7, 7.7], "RPBE": [0.18, 0.93, 4.9, 6.3, 7.3], "bonds_at_the_saddle": "C–H 1.64 Å", "log10_prefactor": 14.4}, {"step": "cod* → cod(g)", "rev-vdW-DF2": [1.85, 1.85, -0.2, 3.1, 5.5], "r²SCAN+rVV10": [2.23, 2.23, -4.2, -0.2, 2.6], "optB88-vdW": [1.66, 1.66, 1.8, 4.8, 6.9], "RPBE": [0.12, 0.12, 13.0, 13.1, 13.1], "log10_prefactor": 19.4}]}, "the_precursor_alone": {"about": "One dose and purge of the precursor on the clean face at 400 °C, in rev-vdW-DF2's simulation.", "gases_given_off_less_taken_up_per_nm2": {"H2(g)": 7.4, "Ir(EtCp)(cod)(g)": -0.91}, "left_on_each_nm2": {"C2*": 1.3, "CCCHCHCC*": 0.59, "CCHCHCC*": 0.4, "CCHCHCCC*": 0.3, "cyclo[C(CC)CCHCHCH]*": 0.26, "CCHCHCHC*": 0.24}, "one_of_its_routes": "Ir(EtCp)(cod)(g) → Ir(s) + cyclo[C(CC)CCHCHCH]* + CCCHCHCC* + 8 H2(g) + C2*", "steps": [{"step": "Ir(EtCp)(cod)(g) → Ir(EtCp)(cod)*", "values": "as above"}, {"step": "Ir(EtCp)(cod)* → Ir(cyclo[CH2CH2CHCHCH2CHCHCH])(EtCp)* + H*", "values": "as above"}, {"step": "Ir(cyclo[CH2CH2CHCHCH2CHCHCH])(EtCp)* → Ir(EtCp)* + cyclo[CH2CH2CHCHCH2CHCHCH]*", "values": "as above"}, {"step": "cyclo[CH2CH2CHCHCH2CHCHCH]* → cyclo[CCH2CH2CHCHCHCH2CH]* + H*", "values": "as above"}, {"step": "cyclo[CCH2CH2CHCHCHCH2CH]* → cyclo[CCCH2CH2CHCHCHCH2]* + H*", "values": "as above"}, {"step": "cyclo[CCCH2CH2CHCHCHCH2]* → cyclo[CCCH2CHCHCHCHCH2]* + H*", "values": "as above"}, {"step": "Ir(EtCp)* → Ir(cyclo[C(CHCH3)CHCHCHCH])* + H*", "values": "as above"}, {"step": "cyclo[CCCH2CHCHCHCHCH2]* → cyclo[CCCH2CHCHCHCHCH]* + H*", "values": "as above"}, {"step": "Ir(cyclo[C(CHCH3)CHCHCHCH])* → Ir* + cyclo[C(CHCH3)CHCHCHCH]*", "values": "as above"}, {"step": "cyclo[CCCH2CHCHCHCHCH]* → cyclo[CCCH2CHCHCCHCH]* + H*", "values": "as above"}, {"step": "cyclo[CCCH2CHCHCCHCH]* → cyclo[CCCH2CHCCCHCH]* + H*", "values": "as above"}, {"step": "cyclo[CCCH2CHCCCHCH]* → cyclo[CCCHCHCCCHCH]* + H*", "values": "as above"}, {"step": "cyclo[C(CHCH3)CHCHCHCH]* → cyclo[C(CHCH2)CHCHCHCH]* + H*", "values": "as above"}, {"step": "cyclo[C(CHCH2)CHCHCHCH]* → cyclo[C(CCH2)CHCHCHCH]* + H*", "values": "as above"}, {"step": "cyclo[CCCHCHCCCHCH]* → CHCHCCCHCHCC*", "values": "as above"}, {"step": "cyclo[C(CCH2)CHCHCHCH]* → cyclo[C(CCH)CHCHCHCH]* + H*", "values": "as above"}, {"step": "cyclo[C(CCH)CHCHCHCH]* → cyclo[C(CCH)CCHCHCH]* + H*", "values": "as above"}, {"step": "CHCHCCCHCHCC* → CCCHCHCC* + C2H2*", "values": "as above"}, {"step": "cyclo[C(CCH)CCHCHCH]* → cyclo[C(CC)CCHCHCH]* + H*", "values": "as above"}, {"step": "C2H2* → CHC* + H*", "values": "as above"}, {"step": "CHC* → C2* + H*", "rev-vdW-DF2": [0.0, 1.06, 3.1, 4.9, 6.2], "r²SCAN+rVV10": [-0.06, 1.07, 3.0, 4.8, 6.1], "optB88-vdW": [0.0, 1.09, 2.7, 4.6, 5.9], "RPBE": [0.08, 1.14, 2.3, 4.2, 5.6], "bonds_at_the_saddle": "C–H 1.48 Å", "log10_prefactor": 14.2}, {"step": "2 H* → H2*, with no saddle by assumption", "times": "8", "values": "as above"}, {"step": "H2* → H2(g)", "times": "8", "values": "as above"}, {"step": "Ir* → Ir(s)", "values": "as above"}]}, "by_thermodynamics": {"about": "Each reactant's most favourable overall reaction by itself or with the film, whatever its rate, among the calculated solids and this network's gases, by rev-vdW-DF2's free energy at 300 °C.", "Ir(EtCp)(cod)": {"reaction": "Ir(EtCp)(cod)(g) → Ir(s) + 39/4 C(s) + 21/4 CH4(g)", "electronic energy, and free energy at 200, 300 and 400 °C with each gas at 1 bar, in eV": {"rev-vdW-DF2": [-5.79, -8.85, -9.42, -9.96], "r²SCAN+rVV10": [-5.97, -9.03, -9.59, -10.14], "optB88-vdW": [-5.98, -9.04, -9.61, -10.15], "RPBE": [-5.19, -8.25, -8.82, -9.37]}, "agreement": "The functionals agree on the sign at 300 °C, where they differ by up to 0.79 eV, or 8% of its mean size."}, "AlCl3": {"reaction": "AlCl3(g) → 1/2 [AlCl3]2(g)", "electronic energy, and free energy at 200, 300 and 400 °C with each gas at 1 bar, in eV": {"rev-vdW-DF2": [-0.63, -0.22, -0.14, -0.06], "r²SCAN+rVV10": [-0.72, -0.3, -0.23, -0.15], "optB88-vdW": [-0.65, -0.24, -0.16, -0.08], "RPBE": [-0.46, -0.05, 0.03, 0.11]}, "agreement": "The functionals disagree on the sign at 300 °C, where they differ by up to 0.26 eV, or 186% of its mean size."}, "H2": "none"}, "decomposition_in_the_gas": {"method": "Single points in Gaussian bases in our DFT code, on PBE0-D3(BJ) structures, for the single steps that a search with the learned potential OrbMol-v2 found likeliest. Saddles have transition-state theory's rates, and bonds that break without one a ceiling, from rejoining at every collision. The rates are for 10 Pa of the vapour in 100 Pa of N2, and are forward ones alone, so less is lost where the products rejoin. Surfaces, chains and routes of several steps aren't counted, and can be far faster. Against 5 measured rates of silanes' and aluminium alkyls' eliminations at high pressure, the rates were off by a mean factor of 18.1 in ωB97M-V, 19.8 in PBE0-D3(BJ) and 86.0 in r²SCAN-D4. As free-energy barriers, in ωB97M-V, 8 differences between them of over 0.2 eV (0.68 on average) were 29% off, and 100% had the right sign. So ωB97M-V missed our pass mark (tenfold, with differences under 50% off and 85% right in sign). No transition metal's rate was checked, nor the slowing at low pressure. These rates aren't in the simulation.", "Ir(EtCp)(cod)": {"fastest_at_400_°C": "Ir(EtCp)(cod) → Ir(cyclo[C(CH2)CHCHCHCH])(cod) + CH3", "doubts": ["A cyclic diene can pass its hydrogens to the metal and on to another ligand, or lose them as H2, in several steps, which the total lacks."], "log10 of a ceiling on the calculated channels' forward rate per second at 200, 300 and 400 °C": {"ωB97M-V": [-18.6, -12.0, -7.3], "PBE0-D3(BJ)": [-16.9, -10.6, -6.1], "r²SCAN-D4": [-13.4, -7.7, -3.7], "ωB97M(2)": [-18.9, -12.2, -7.5]}}, "AlCl3": {"fastest_at_400_°C": "AlCl3 → AlCl2 + Cl", "log10 of a ceiling on the calculated channels' forward rate per second at 200, 300 and 400 °C": {"ωB97M-V": [-40.4, -30.4, -24.0], "PBE0-D3(BJ)": [-38.6, -28.8, -22.6], "r²SCAN-D4": [-38.8, -29.1, -22.9], "ωB97M(2)": [-39.3, -29.6, -23.4], "CCSD(T)": [-39.3, -29.6, -23.4]}, "notes_on_the_results": {"doubts": ["The splitting of Al2Cl6 isn't counted as decomposition. In ωB97M-V, 0.134% of the formula units in 10 Pa are single AlCl3 at 100 °C, and 99.8% at 400 °C. The total lacks their reactions with each other, and the oligomers' own channels."]}}, "H2": {"fastest_at_400_°C": "H2 → 2 H", "log10 of a ceiling on the calculated channels' forward rate per second at 200, 300 and 400 °C": {"ωB97M-V": [-39.8, -31.6, -25.8], "PBE0-D3(BJ)": [-38.0, -30.1, -24.5], "r²SCAN-D4": [-39.4, -31.3, -25.6], "ωB97M(2)": [-39.8, -31.6, -25.8], "CCSD(T)": [-40.2, -31.9, -26.1]}}}}, "simulated_growth": {"about": "Simulated every 25 °C. Growth is the metal's atoms a nm² in the last cycle, and counts from 0.15. It's unlimited, as in chemical vapour deposition, if it's over 30 or if a dose of the precursor by itself still deposits over a quarter as much after 200 to 1,900 s of it, on the shared steps, which lack any traps or routes that this cycle's add. That deposit may then still be changing, by tenfold or more. What one reactant deposits otherwise is named at about that share, and etching is a net loss of the metal. Such rates assume an endless supply of gas. Self-limited growth needn't be saturated, since the cycle may clear the residues that stop a reactant by itself. A window is where growth is self-limited, the metal's share of the deposit is within 9 at.% of the film's, the precursor doesn't go on depositing with its residues, and no foreign solid is named. One is named only if it's favoured at the end of every dose (in unlimited growth, of the precursor's), among the elements and the incomplete set of compounds, nearly all binary, that were calculated. The face also has to hold over one atom a nm² of each of its foreign elements, even if only in whole ligands, so a solid may be favoured within a window too. Of several, the one that gains most for each of its atoms is named, though another may be more stable. All four functionals put every checked deposition from a halide, a carbonyl or RuO4 too far uphill, by about half of its enthalpy's mean size, so a lack of growth, or etching, may be false even where they agree.", "doubt": "The precursor's carbon has no sink in the model's main runs, so any that stays shuts the face, and limits the growth by assumption. A lack of deposition by the precursor alone, or a window's upper end, is therefore no sign that it's stable. In the other limit, if its carbon can also become graphite with no barrier, which may be too easy, the precursor alone first goes on depositing at 400 °C in rev-vdW-DF2. Only bare C atoms and chains become graphite, so any other fragments can jam the face, and delay that by over 100 K.", "rev-vdW-DF2": {"outcomes": {"50 to 350 °C": "no growth of IrAl", "375 °C": "no growth of IrAl, with solid C favoured", "400 °C": "no growth of IrAl", "425 to 450 °C": "self-limited growth", "475 °C": "self-limited growth, off the film's composition", "500 °C": "self-limited growth, off the film's composition, with solid C favoured", "525 to 650 °C": "self-limited growth, off the film's composition"}, "°C": [100, 150, 200, 250, 300, 350, 400], "Ir in a cycle": [0, 0, 0.018, 0.019, 0.0094, 0, 0.13], "Al in a cycle": [0, 0, 0.026, 0.019, 0.0094, 0, 0.13], "Ir from the precursor alone, with no sink for its carbon": [0, 0, 0, 0, 0, 0, 0], "Ir from the precursor alone, if its residues can form solids, and its carbon graphite, with no barrier": [0, 0, 0, 0, 0.0091, 0.014, 0.23], "still_changing_in_the_last_cycle": "200 to 225 and 350 °C", "earlier_cycles_that_did_grow_where_the_last_doesn't,_if_ten_or_more": {"400 °C": 18}, "C left in broken ligands by its first dose": [19, 18, 16, 14, 13, 13, 14], "at_400_°C_where_the_cycles_give_no_growth": {"left_on_each_nm2": {"AlCl*": 2.9, "CCHCHCC*": 1.1, "CCHCHCHC*": 0.91, "C2*": 0.76}}}, "r²SCAN+rVV10": {"outcomes": {"50 to 300 °C": "no growth of IrAl", "325 to 450 °C": "no growth of IrAl, with solid C favoured", "475 °C": "self-limited growth, with solid C favoured", "500 to 550 °C": "self-limited growth", "575 to 650 °C": "self-limited growth, off the film's composition"}, "°C": [100, 150, 200, 250, 300, 350, 400], "Ir in a cycle": [0, 0, 0.011, 0.1, 0.035, 0.0056, 0.033], "Al in a cycle": [0, 0, 0.011, 0.093, 0.035, 0.0056, 0.033], "Ir from the precursor alone, with no sink for its carbon": [0, 0, 0, 0.0074, 0, 0, 0], "Ir from the precursor alone, if its residues can form solids, and its carbon graphite, with no barrier": [0, 0, 0, 0.008, 0, 0, 0], "still_changing_in_the_last_cycle": "275 °C", "C left in broken ligands by its first dose": [19, 19, 19, 19, 18, 16, 17], "at_400_°C_where_the_cycles_give_no_growth": {"left_on_each_nm2": {"AlCl*": 4.2, "CCHCHCHC*": 3.0, "CCHCHCC*": 0.65, "C2*": 0.23}, "most_limiting_step": "H2* → H2(g), in the dose and purge of Ir(EtCp)(cod). Its barrier on the bare face is 0.04 eV. Made ten times faster both ways, it raises the growth a few cycles later from 0.032 to 0.05, the most of 42 tried that pile up no residue. Over the last 20 of 200 more cycles the mean growth is 0.086 with that haste, and 0.029 without."}}, "optB88-vdW": {"outcomes": {"50 to 275 °C": "no growth of IrAl", "300 °C": "no growth of IrAl, with solid C favoured", "325 to 350 °C": "no growth of IrAl", "375 to 400 °C": "no growth of IrAl, with solid C favoured", "425 °C": "self-limited growth, with solid C favoured", "450 to 475 °C": "self-limited growth, off the film's composition, with solid C favoured", "500 to 650 °C": "self-limited growth, off the film's composition"}, "°C": [100, 150, 200, 250, 300, 350, 400], "Ir in a cycle": [0, 0, 0, 0.021, 0, 0.12, 0.13], "Al in a cycle": [0, 0, 0.012, 0.021, 0, 0.12, 0.13], "Ir from the precursor alone, with no sink for its carbon": [0, 0, 0, 0, 0, 0, 0], "Ir from the precursor alone, if its residues can form solids, and its carbon graphite, with no barrier": [0, 0, 0, 0, 0.0061, 0.029, 0.48], "still_changing_in_the_last_cycle": "225 and 325 °C", "where_the_film_loses_almost_only_Al,_which_can't_last": "75 °C", "earlier_cycles_that_did_grow_where_the_last_doesn't,_if_ten_or_more": {"375 °C": 41, "400 °C": 19}, "C left in broken ligands by its first dose": [12, 16, 18, 17, 17, 16, 15], "at_400_°C_where_the_cycles_give_no_growth": {"left_on_each_nm2": {"AlCl*": 2.1, "CCHCHCC*": 1.4, "CCHCHCHC*": 1.3, "C2*": 0.43}, "most_limiting_step": "None was found within a few cycles, but making cyclo[C(CHCH3)CHCHCHCH]* → cyclo[C(CHCH3)CHCHCHCH](g) ten times faster both ways helps later. Over the last 20 of 200 more cycles the mean growth is 0.21 with that haste, and 0.12 without. No other step was followed so long."}}, "RPBE": {"outcomes": {"50 to 650 °C": "no growth of IrAl"}, "°C": [100, 150, 200, 250, 300, 350, 400], "Ir in a cycle": [0, 0, 0, 0, 0, 0, 0], "Al in a cycle": [0, 0, 0, 0, 0, 0, 0], "Ir from the precursor alone, with no sink for its carbon": [0, 0, 0, 0, 0, 0, 0], "Ir from the precursor alone, if its residues can form solids, and its carbon graphite, with no barrier": [0, 0, 0, 0, 0, 0, 0], "still_changing_in_the_last_cycle": "550 °C", "where_the_film_loses_almost_only_Al,_which_can't_last": "500 to 525 °C", "C left in broken ligands by its first dose": [0, 0, 0, 0, 0, 0, 0], "at_400_°C_where_the_cycles_give_no_growth": {"left_on_each_nm2": {"AlCl*": 0.27}, "most_limiting_step": "Ir(EtCp)(cod)* → Ir(cyclo[CH2CH2CHCHCH2CHCHCH])(EtCp)* + H*, in the dose and purge of Ir(EtCp)(cod). Its barrier on the bare face is 0.61 eV. Made ten times faster both ways, it raises the growth a few cycles later from 4.3e-08 to 2.6e-07, the most of 40 tried that pile up no residue. Over the last 20 of 200 more cycles the mean growth is 2.4e-07 with that haste, and 3.1e-08 without."}}, "rev-vdW-DF2, if every adsorbate crowds every other": {"50 to 300 °C": "no growth of IrAl", "325 to 375 °C": "no growth of IrAl, with solid C favoured", "400 to 500 °C": "self-limited growth, off the film's composition, with solid C favoured", "525 to 650 °C": "self-limited growth, off the film's composition"}, "rev-vdW-DF2, if a metal atom can join or leave the film with one halogen, as at a kink": {"50 to 350 °C": "no growth of IrAl", "375 °C": "no growth of IrAl, with solid C favoured", "400 °C": "no growth of IrAl", "425 to 450 °C": "self-limited growth", "475 °C": "self-limited growth, off the film's composition", "500 °C": "self-limited growth, off the film's composition, with solid C favoured", "525 to 650 °C": "self-limited growth, off the film's composition"}}, "one_simulated_cycle": {"about": "Cycle 100 of rev-vdW-DF2's simulation at 425 °C, on each nm². Only the largest amounts are given.", "doses": [{"dose": "Ir(EtCp)(cod)", "gases_given_off_less_taken_up": {"H2(g)": 1.8, "Ir(EtCp)(cod)(g)": -0.24, "HCl(g)": 0.019, "AlCl3(g)": 0.016}, "left_after_its_purge": {"C2*": 1.3, "AlCl*": 1.0, "CCHCHCC*": 0.75, "CCCHCHCC*": 0.38, "Ir(cyclo[CH2CH2CHCHCH2CHCHCH])*": 0.2, "cyclo[C(CC)CCHCHCH]*": 0.18}, "change_in_solids": {"IrAl(s)": 0.16, "Ir(s)": 0.055}}, {"dose": "AlCl3", "gases_given_off_less_taken_up": {"HCl(g)": 0.26, "AlCl3(g)": -0.24, "H2(g)": 0.059, "[AlCl3]2(g)": -0.007}, "left_after_its_purge": {"C2*": 1.4, "AlCl*": 1.4, "CCHCHCC*": 0.95, "CCCHCCC*": 0.32, "CCCHCHCC*": 0.24, "Ir(cyclo[CH2CH2CHCHCH2CHCHCH])*": 0.2}, "change_in_solids": {"IrAl(s)": -0.14, "Ir(s)": 0.11}}, {"dose": "H2", "gases_given_off_less_taken_up": {"H2(g)": -3.3, "C2H4(g)": 1.8, "HCl(g)": 0.46}, "left_after_its_purge": {"C2*": 1.9, "AlCl*": 1.1, "CCHCHCC*": 0.52, "Ir(cyclo[CH2CH2CHCHCH2CHCHCH])*": 0.2, "CCHCHCHC*": 0.17, "cyclo[C(CC)CCHCHCH]*": 0.17}, "change_in_solids": {"IrAl(s)": 0.21, "Ir(s)": -0.17}}], "atoms_still_piling_up_in_each_cycle": {"H": 0.016, "C": 0.006}}, "simulated_window_up_to_400_°C": {"rev-vdW-DF2": "none", "r²SCAN+rVV10": "none", "optB88-vdW": "none", "RPBE": "none", "agreement": "No functional has one.", "rev-vdW-DF2, if every adsorbate crowds every other": "none", "rev-vdW-DF2, if a metal atom can join or leave the film with one halogen, as at a kink": "none", "solids_within_a_cycle": "At 425 °C rev-vdW-DF2 favours solid C after Ir(EtCp)(cod), by 0.88 eV an atom; and C after AlCl3, by 1.00 eV an atom. The model keeps such atoms on top, for another dose to remove, so a real film may be less pure, or that solid."}}